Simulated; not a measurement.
{"material": "amorphous Si₅₈B₂₄Ge₁₈ oxide", "nominal_atomic_percent": {"B": 8.33, "Ge": 6.25, "O": 65.28, "Si": 20.14}, "how_its_cells_were_made": "The learned potential PET-MAD-S 1.6 cooled 6 melts of about 99 atoms (starting temperature 3600 to 4500 K) at 98 to 120 K/ps, with its pressure corrected to DFT's, to 45% of their starting temperature, and then to 300 K in a few ps. VASP, in r²SCAN+rVV10 without spin, then relaxed each glass's atoms and volume at 0 K. Springs kept the hot anions from pairing. So fast a quench leaves more disorder than a real glass has, and the composition may really crystallise or unmix.", "caution": "Some of these results are doubtful; see the notes after them.", "cell": "Number 3 of 6. One cell's values scatter about the glass's.", "atoms_in_the_cell": {"B": 8, "Ge": 7, "O": 66, "Si": 20}, "structure": {"method": "A learned potential's quench, last relaxed in r²SCAN+rVV10 by our DFT code.", "cubic_cell_side_angstrom": 11.138, "positions_angstrom": {"B": [[2.57, 6.75, 7.0], [3.76, 10.03, 3.99], [10.32, 5.22, 0.76], [1.18, 2.81, 1.3], [1.17, 2.63, 7.77], [4.99, 7.52, 0.52], [10.51, 1.13, 0.91], [5.58, 6.72, 9.29]], "Ge": [[6.45, 6.96, 5.39], [10.51, 9.44, 5.62], [5.6, 3.79, 5.67], [8.94, 6.22, 7.42], [10.62, 8.31, 8.74], [0.24, 6.6, 5.31], [7.64, 1.28, 1.64]], "O": [[0.51, 7.08, 9.43], [8.53, 2.16, 8.35], [11.02, 2.36, 1.23], [3.11, 1.76, 4.78], [4.24, 1.81, 2.37], [9.17, 0.92, 0.89], [0.1, 6.27, 0.97], [2.51, 5.66, 7.81], [9.92, 1.99, 5.87], [1.7, 9.18, 0.59], [2.48, 4.27, 4.41], [0.4, 1.52, 7.95], [6.53, 0.46, 0.59], [3.39, 7.81, 7.33], [6.48, 3.31, 9.35], [1.51, 2.98, 6.5], [7.51, 9.19, 0.27], [4.05, 3.57, 6.44], [1.42, 4.0, 1.97], [10.48, 5.85, 6.63], [7.39, 2.98, 1.63], [3.52, 9.21, 5.05], [10.17, 8.76, 0.46], [4.71, 11.03, 4.1], [5.72, 8.28, 6.22], [8.88, 3.25, 3.78], [10.5, 4.81, 10.57], [0.23, 5.54, 3.91], [1.88, 6.8, 5.83], [2.19, 2.14, 0.71], [4.4, 10.25, 7.35], [4.23, 8.54, 0.96], [6.81, 0.27, 7.54], [10.97, 8.56, 7.07], [0.35, 2.88, 3.98], [5.71, 10.28, 9.64], [9.04, 7.54, 8.63], [8.92, 10.03, 5.06], [7.47, 0.52, 3.23], [9.99, 0.79, 3.55], [0.31, 10.92, 5.82], [3.57, 11.08, 0.58], [5.79, 6.77, 1.31], [0.08, 9.74, 9.56], [2.07, 5.32, 10.4], [6.59, 7.57, 3.74], [8.33, 7.28, 1.73], [6.93, 3.45, 6.7], [1.57, 3.35, 8.84], [10.88, 8.12, 4.54], [5.54, 5.47, 5.21], [6.16, 6.3, 8.3], [4.06, 4.04, 9.2], [9.5, 11.08, 7.49], [8.2, 11.02, 9.71], [8.98, 9.7, 2.49], [4.92, 7.21, 10.3], [4.71, 1.44, 8.58], [3.02, 9.84, 2.85], [8.05, 6.71, 6.0], [4.66, 2.3, 11.02], [5.63, 2.53, 4.44], [0.2, 0.1, 0.6], [8.53, 4.79, 8.3], [7.26, 5.2, 2.9], [9.48, 4.69, 1.66]], "Si": [[6.97, 6.72, 2.43], [2.58, 4.62, 9.03], [5.38, 11.12, 8.27], [3.67, 1.53, 0.89], [0.59, 5.95, 10.56], [3.11, 9.68, 1.24], [7.6, 3.48, 8.18], [4.47, 1.49, 3.93], [0.26, 9.74, 0.04], [8.29, 4.03, 2.49], [4.24, 8.89, 6.47], [4.97, 2.76, 9.52], [8.76, 8.74, 1.23], [1.1, 4.24, 3.54], [6.98, 10.5, 10.63], [10.06, 2.25, 4.28], [8.24, 0.58, 8.26], [2.77, 3.15, 5.54], [10.66, 0.85, 6.77], [8.81, 10.8, 3.63]]}}, "density": {"method": "The volume that VASP's r²SCAN+rVV10 gave after the learned potential's quench.", "known_error": "It was 4% from the measured density (root mean square) in 45 oxide glasses and dense films.", "g_per_cm3": 2.66}, "thermal_conductivity": {"method": "Calculated by the harmonic theory of Allen and Feldman, in r²SCAN+rVV10 without spin, by our plane-wave PAW DFT code. That relaxed the cell's atoms again at its volume, to 0.003 eV/Å, and found its force constants by perturbation theory, at 500 eV and Γ. They were interpolated to 4×4×4 wavevectors, with the long-ranged forces of the Born charges. A mode's diffusivity sums its couplings to the others by the heat flux, and we gave that sum's delta function a Gaussian's standard deviation of 1.5 meV, which is four spacings of the lower half of the modes. The modes have Bose–Einstein statistics, and the structure is frozen at every temperature. Anharmonicity, the long free paths of sound waves, any electrons' heat and a film's interfaces are left out.", "known_error": "It usually reads low, and it failed its check on films. For about 55 bulk oxide glasses at room temperature, it gave a median 0.8 of the measured value, and 0.65 to 1.1 for eight in ten. About a quarter of those were measured as diffusivities, which we multiplied by our own heat capacities. For 19 oxide and nitride films the median was 0.8 too, but that range was 0.5 to 1.6, and it predicted the changes between one laboratory's films no better than assuming none. In–Zn and In–Ga–Zn oxides read 0.45 to 0.75, and no oxide of Hf or Zr could be checked. Other temperatures are nearly unchecked, and the cold values can be much lower still, as Si₃N₄'s was at 100 K.", "at_300_k_w_per_m_k": 0.704, "along_x_y_and_z_at_300_k_w_per_m_k": [0.62, 0.803, 0.69], "by_temperature_w_per_m_k": {"100 K": 0.381, "150 K": 0.512, "200 K": 0.598, "250 K": 0.659, "300 K": 0.704, "400 K": 0.767, "500 K": 0.807, "600 K": 0.834}}, "dielectric_response": {"method": "Perturbation theory in r²SCAN+rVV10 by our DFT code, on a shifted 2×2×2 mesh, with the ions' part from the harmonic modes at Γ. One soft mode can dominate that part in a cell.", "known_error": "These weren't themselves checked against measurements. In 356 oxide cells both constants were a median 2% above those of a method in VASP, whose static constant erred by about 25% against measured oxides. That one was 1.6 to 1.8 times too high for five of nine films with much La or Zr, and only 0.4 to 0.6 of the four highest measured constants, those of Nb₂O₅, SrTa₂O₆, LaLuO₃ and a bismuth borate.", "electronic_dielectric_constant": 2.35, "static_dielectric_constant": 4.4, "mean_born_charges_e": {"B": 2.23, "Ge": 3.25, "O": -1.6, "Si": 3.27}}, "notes_on_the_results": {"caution": ["In this cell, as last relaxed in r²SCAN+rVV10 by our DFT code, boron has only two neighbours within 2 Å at 1 of 8 sites. The learned potential's fast quench often leaves such atoms, which a real glass needn't have. In r²SCAN+rVV10, cells with them typically have a harmonic mode at 1,800 to 2,100 cm⁻¹, which cells without them lack."]}, "run_times": ["r²SCAN+rVV10 relaxation, perturbation theory with a field and Allen–Feldman sums in our DFT code (101 atoms): 457 s on 16 vCPUs (AMD EPYC)."]}